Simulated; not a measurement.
{"material": "amorphous SiO₂/largely crystalline HfO₂ with an oxide layer of 50% La and 50% Nb", "family": "dipole layers between amorphous silica and largely crystalline hafnia", "design": {"dopant": "La", "codopant": "Nb", "share": 50}, "added_cations_1e14_per_cm2": {"La": 3.63, "Nb": 3.63}, "method": "Learned potentials made this structure. NEP89 quenched the two films, and PET-MAD relaxed them, and then, with every mass set to 25 u, melted the middle of the stack at 5000 K, held it at 3200 K for 4.5 ps, cooled it to 1400 K in 9 ps and then to 100 K, and relaxed it. r²SCAN at 500 eV (PAW, Γ point, dipole correction) then relaxed it for up to 12 steps, towards 0.12 eV/Å. Atoms tagged 0 stayed where the potentials put them, and those tagged 2 moved as one body. The undoped stacks' and crystalline oxides' values were calculated beforehand in the DFT code, with the same PAW files. A threshold shift is the vacuum step of a blank, which is the same stack with a layer of HfO₂, less this stack's.", "check_against_measurements": "This method missed its check: for six elements, differences between mean shifts were 0.32 V off, where 0.25 was allowed and predicting no change gives 0.44. That supports a large change's direction, and not its size. The other quantities are unchecked. No measured shift was compared for Nb.", "limits": "There is no silicon channel, gate metal or fixed charge, and the layer was put at the interface by hand. The potentials have no explicit long-range electrostatics. PET-MAD's energies favour large dipoles more than r²SCAN's do, so it probably exaggerates differences between layers. The slab's free faces can set its gap. The melt's height is fixed by an assumed volume for each oxide, which the added thickness mostly repeats.", "note": "This is one small glass. Its step scatters from glass to glass by 0.6 to 1.2 V, depending on the layer, so only the mean of many is a prediction. A state's shares are as the DFT code divides it among the atoms, and another division would give other shares.", "zero_of_the_shifts": "The blank only adds HfO₂ to HfO₂, which should shift nothing, yet its vacuum step lies 0.26 ± 0.05 V from that of the stack with no layer, for an unknown cause. So the zero of these shifts is unsure by about that much, and those from the blank were mostly more negative than the measured ones.", "threshold_shift_of_all_cells_V": {"mean": -0.347, "standard_error": 0.067, "cells": 127, "mean_from_the_stack_with_no_layer": -0.077}, "r2SCAN": {"vacuum_step_hafnia_less_silica_eV": -0.223, "slab_gap_eV": 3.273, "highest_filled_state_shares": {"O": 0.95, "Si": 0.0, "Hf": 0.05, "Nb": 0.0, "La": 0.0}, "lowest_empty_state_shares": {"O": 0.37, "Si": 0.0, "Hf": 0.09, "Nb": 0.49, "La": 0.05}, "threshold_shift_V": -1.296, "largest_force_left_eV_per_angstrom": 0.779, "dopants": {"La": {"effective_coordination_number": 5.94, "oxygen_bond_angstrom": 2.483, "share_of_its_oxygens_on_Si": 0.22, "share_of_its_oxygens_on_Hf": 0.61}, "Nb": {"effective_coordination_number": 4.41, "oxygen_bond_angstrom": 1.911, "share_of_its_oxygens_on_Si": 0.16, "share_of_its_oxygens_on_Hf": 0.63}}, "Si_O_Si_bridges": 45, "oxygens_on_one_Si": 7, "O_O_bonds": 0}, "structure_from_the_learned_potentials": {"cell_angstrom": [10.5, 10.5, 30.0], "elements": "O Si O Si O O O Si O O Si Si O O Si Si O Si O Si O O O O O O Si O O Si Si O Si O O O O O O O O O Si O Si Si Si Si O O O O O O O O Si Si O O O O Si Si O O Si O O O O Si O O Hf O Hf O O O O O O O Hf Hf O Hf O O O O O O O O O O O Hf O Hf O O O Hf Hf O Hf O Hf O O O O Hf O O O O O Hf Hf Hf O Hf O Hf O O O O O Hf Hf O Hf Hf Hf O Hf O Hf O O O Nb O O O La Nb O O O Nb O La O Nb O La O La O O O O", "tags": "100110101110011100010110001110011100100000011001011110001000101100111110121121111111111222122111222222212111222122212121222111112221211222211122111111111111111111111111", "positions_angstrom": [[5.86, 1.728, 12.531], [8.084, 5.656, 6.807], [2.458, 1.23, 8.003], [1.4, 3.968, 13.045], [3.928, 5.945, 10.083], [4.621, 7.228, 5.712], [2.594, 2.77, 10.095], [8.967, 0.831, 7.391], [3.896, 7.073, 12.34], [5.802, 8.135, 10.684], [2.182, 1.666, 11.251], [7.81, 8.662, 7.008], [7.625, 8.585, 8.641], [8.645, 6.054, 11.09], [3.008, 6.172, 11.398], [6.597, 9.197, 9.764], [8.011, 5.58, 8.435], [2.859, 3.557, 5.974], [8.404, 7.239, 6.48], [6.517, 5.309, 13.345], [5.014, 1.647, 7.449], [8.139, 4.997, 13.258], [6.564, 2.968, 18.964], [6.356, 9.006, 6.376], [0.539, 3.223, 8.171], [4.599, 8.04, 8.175], [6.365, 2.881, 11.459], [9.601, 4.137, 10.203], [6.295, 6.867, 12.941], [5.016, 5.669, 6.126], [3.93, 6.607, 8.601], [8.305, 8.512, 12.724], [1.223, 7.388, 9.371], [2.431, 4.935, 12.235], [9.648, 1.973, 6.442], [4.716, 5.544, 7.704], [9.906, 9.593, 11.13], [10.43, 6.488, 9.159], [6.643, 5.344, 6.042], [5.637, 10.237, 8.965], [2.336, 6.854, 8.359], [2.965, 3.714, 7.585], [6.07, 1.26, 8.596], [7.973, 3.069, 11.651], [5.289, 7.883, 12.221], [10.417, 3.417, 6.652], [4.815, 8.59, 6.646], [8.495, 9.86, 11.94], [9.85, 0.458, 8.685], [7.425, 10.173, 10.77], [8.549, 0.602, 12.989], [1.579, 2.465, 12.498], [1.686, 7.06, 10.924], [3.967, 4.629, 5.379], [7.546, 1.38, 7.949], [0.984, 8.976, 9.251], [3.414, 10.046, 13.184], [3.644, 0.997, 6.861], [3.87, 9.921, 6.431], [9.304, 4.615, 6.422], [3.174, 0.556, 11.914], [1.226, 3.705, 5.67], [9.168, 5.565, 9.587], [8.921, 4.438, 11.77], [8.76, 9.914, 6.603], [3.258, 1.998, 5.614], [0.172, 10.23, 9.833], [4.886, 9.322, 12.874], [6.005, 2.307, 9.942], [2.027, 4.184, 17.459], [1.062, 0.858, 10.474], [2.073, 2.758, 8.537], [0.859, 0.252, 17.944], [3.223, 9.135, 22.799], [8.621, 3.928, 19.288], [8.419, 7.97, 20.967], [1.471, 8.021, 23.085], [1.46, 7.5, 20.874], [10.402, 7.883, 18.652], [4.932, 2.623, 20.95], [8.963, 9.513, 16.912], [0.079, 5.881, 16.67], [8.153, 5.798, 19.76], [2.877, 4.767, 20.022], [3.379, 1.095, 20.501], [3.334, 6.678, 20.506], [5.227, 0.367, 19.686], [10.222, 0.108, 24.188], [8.47, 4.206, 24.614], [4.969, 4.205, 24.621], [5.249, 5.549, 20.243], [8.473, 1.4, 24.563], [1.473, 9.46, 24.612], [4.875, 7.945, 20.961], [3.299, 9.805, 17.223], [0.006, 4.945, 19.83], [10.221, 9.136, 22.798], [8.47, 9.458, 24.614], [4.971, 6.648, 24.564], [3.223, 5.355, 24.19], [10.218, 1.358, 22.603], [3.223, 0.105, 24.19], [1.468, 6.649, 24.557], [8.256, 2.861, 20.934], [1.467, 1.401, 24.56], [9.447, 0.88, 17.695], [10.027, 6.859, 20.379], [2.564, 9.895, 20.063], [6.721, 0.106, 24.19], [3.224, 3.886, 22.799], [8.47, 2.77, 23.088], [8.142, 0.487, 19.321], [6.717, 3.886, 22.8], [3.223, 1.359, 22.608], [4.972, 9.456, 24.617], [1.36, 3.476, 19.415], [6.716, 6.609, 22.608], [2.758, 7.04, 18.499], [6.719, 9.137, 22.798], [1.68, 2.353, 20.967], [10.221, 6.608, 22.604], [8.47, 8.021, 23.088], [6.72, 5.354, 24.192], [1.726, 9.054, 18.512], [7.337, 2.784, 14.925], [3.102, 8.597, 15.541], [5.346, 4.737, 17.53], [6.049, 6.45, 16.609], [1.474, 4.207, 24.614], [3.222, 6.609, 22.606], [4.975, 1.399, 24.566], [10.252, 1.917, 16.101], [8.472, 6.647, 24.558], [4.659, 3.898, 19.322], [6.645, 7.079, 20.301], [10.222, 3.884, 22.798], [4.971, 8.018, 23.089], [1.473, 2.77, 23.086], [10.222, 5.355, 24.187], [3.149, 2.326, 18.848], [6.829, 1.418, 20.42], [6.262, 7.647, 18.405], [4.97, 2.768, 23.09], [6.72, 1.36, 22.606], [1.446, 3.925, 14.632], [8.135, 4.094, 17.258], [9.613, 7.797, 16.596], [10.372, 4.51, 12.659], [5.031, 8.055, 15.992], [6.082, 5.226, 14.91], [2.371, 1.664, 16.444], [1.933, 6.013, 17.015], [6.368, 10.494, 15.018], [3.0, 6.429, 15.609], [5.82, 4.306, 12.166], [6.498, 2.959, 16.808], [4.854, 2.139, 16.628], [10.182, 7.379, 12.705], [10.021, 7.824, 14.817], [7.018, 1.215, 13.949], [8.001, 6.864, 16.445], [5.854, 9.94, 17.508], [3.417, 0.199, 14.69], [9.625, 3.984, 15.41], [7.421, 1.373, 17.075], [10.115, 2.64, 18.71], [1.387, 8.18, 16.566], [2.347, 8.848, 13.556]]}, "structure_after_r2SCAN": {"cell_angstrom": [10.5, 10.5, 30.0], "elements": "O Si O Si O O O Si O O Si Si O O Si Si O Si O Si O O O O O O Si O O Si Si O Si O O O O O O O O O Si O Si Si Si Si O O O O O O O O Si Si O O O O Si Si O O Si O O O O Si O O Hf O Hf O O O O O O O Hf Hf O Hf O O O O O O O O O O O Hf O Hf O O O Hf Hf O Hf O Hf O O O O Hf O O O O O Hf Hf Hf O Hf O Hf O O O O O Hf Hf O Hf Hf Hf O Hf O Hf O O O Nb O O O La Nb O O O Nb O La O Nb O La O La O O O O", "tags": "100110101110011100010110001110011100100000011001011110001000101100111110121121111111111222122111222222212111222122212121222111112221211222211122111111111111111111111111", "positions_angstrom": [[5.876, 1.777, 12.426], [8.084, 5.656, 6.807], [2.458, 1.23, 8.003], [1.412, 3.953, 12.991], [3.924, 5.964, 10.091], [4.621, 7.228, 5.712], [2.595, 2.849, 10.067], [8.967, 0.831, 7.391], [3.87, 7.165, 12.296], [5.85, 8.096, 10.663], [2.205, 1.712, 11.174], [7.81, 8.662, 7.008], [7.625, 8.585, 8.641], [8.649, 6.08, 11.065], [2.992, 6.207, 11.401], [6.603, 9.199, 9.757], [8.011, 5.58, 8.435], [2.859, 3.557, 5.974], [8.404, 7.239, 6.48], [6.517, 5.332, 13.282], [5.014, 1.647, 7.449], [8.16, 5.139, 13.211], [6.276, 3.429, 18.598], [6.356, 9.006, 6.376], [0.539, 3.223, 8.171], [4.599, 8.04, 8.175], [6.387, 2.938, 11.388], [9.62, 4.16, 10.209], [6.217, 6.902, 13.013], [5.016, 5.669, 6.126], [3.93, 6.607, 8.601], [8.226, 8.45, 12.555], [1.218, 7.389, 9.39], [2.463, 4.937, 12.234], [9.648, 1.973, 6.442], [4.716, 5.544, 7.704], [9.921, 9.599, 11.118], [10.43, 6.488, 9.159], [6.643, 5.344, 6.042], [5.637, 10.237, 8.965], [2.336, 6.854, 8.359], [2.965, 3.714, 7.585], [6.07, 1.26, 8.596], [7.992, 3.109, 11.658], [5.29, 7.929, 12.192], [10.417, 3.417, 6.652], [4.815, 8.59, 6.646], [8.501, 9.846, 11.882], [9.85, 0.458, 8.685], [7.432, 10.201, 10.721], [8.563, 0.594, 12.907], [1.562, 2.459, 12.425], [1.65, 7.045, 10.938], [3.967, 4.629, 5.379], [7.546, 1.38, 7.949], [0.984, 8.976, 9.251], [3.526, 10.218, 13.006], [3.644, 0.997, 6.861], [3.87, 9.921, 6.431], [9.304, 4.615, 6.422], [3.331, 0.7, 11.72], [1.226, 3.705, 5.67], [9.174, 5.582, 9.585], [8.938, 4.485, 11.755], [8.76, 9.914, 6.603], [3.258, 1.998, 5.614], [0.183, 10.232, 9.831], [4.964, 9.423, 12.748], [6.026, 2.365, 9.88], [1.373, 4.714, 17.075], [1.105, 0.864, 10.421], [2.073, 2.758, 8.537], [0.53, 0.528, 17.798], [2.93, 9.582, 22.388], [8.262, 4.35, 18.926], [8.153, 8.428, 20.554], [1.178, 8.468, 22.674], [1.172, 7.969, 20.409], [10.15, 8.085, 18.161], [4.613, 3.063, 20.552], [8.488, 9.934, 16.741], [-0.114, 6.48, 15.501], [7.86, 6.137, 19.628], [2.564, 5.176, 19.586], [3.062, 1.558, 20.09], [3.069, 7.07, 20.108], [4.918, 0.841, 19.272], [9.929, 0.555, 23.777], [8.177, 4.652, 24.203], [4.676, 4.652, 24.21], [4.93, 5.97, 19.873], [8.18, 1.846, 24.152], [1.181, 9.906, 24.2], [4.6, 8.378, 20.54], [3.036, 10.175, 16.996], [-0.32, 5.347, 19.451], [9.928, 9.582, 22.387], [8.177, 9.904, 24.203], [4.678, 7.095, 24.153], [2.93, 5.802, 23.779], [9.925, 1.805, 22.192], [2.93, 0.551, 23.779], [1.175, 7.096, 24.146], [7.991, 3.231, 20.54], [1.174, 1.848, 24.149], [9.213, 1.23, 17.432], [9.73, 7.25, 20.002], [2.317, 10.316, 19.785], [6.429, 0.553, 23.779], [2.931, 4.332, 22.388], [8.177, 3.216, 22.677], [7.712, 0.802, 18.967], [6.424, 4.333, 22.389], [2.93, 1.805, 22.197], [4.679, 9.903, 24.206], [1.034, 3.932, 19.001], [6.423, 7.056, 22.197], [2.519, 7.433, 18.1], [6.426, 9.584, 22.387], [1.369, 2.782, 20.54], [9.928, 7.054, 22.192], [8.177, 8.468, 22.676], [6.427, 5.801, 23.781], [1.505, 9.384, 18.281], [7.339, 3.047, 14.602], [3.047, 8.942, 15.36], [5.074, 5.187, 17.198], [6.051, 6.818, 16.363], [1.181, 4.654, 24.202], [2.93, 7.055, 22.195], [4.682, 1.846, 24.155], [10.072, 1.98, 15.748], [8.18, 7.093, 24.147], [4.374, 4.334, 18.92], [6.382, 7.472, 20.007], [9.929, 4.33, 22.388], [4.678, 8.465, 22.678], [1.18, 3.216, 22.675], [9.929, 5.802, 23.776], [2.828, 2.784, 18.384], [6.496, 1.867, 20.053], [6.244, 7.956, 18.059], [4.677, 3.215, 22.679], [6.427, 1.807, 22.195], [1.511, 3.833, 14.566], [7.77, 4.83, 16.936], [9.404, 8.408, 16.169], [10.372, 4.505, 12.681], [4.921, 8.312, 15.743], [6.012, 5.167, 14.83], [2.252, 1.907, 16.079], [1.574, 6.53, 16.55], [6.35, 10.723, 14.907], [2.807, 6.751, 15.274], [5.855, 4.375, 12.071], [6.247, 3.517, 16.34], [4.662, 2.645, 16.196], [10.07, 7.401, 13.009], [9.877, 8.968, 14.535], [7.095, 1.371, 13.828], [7.874, 7.422, 15.801], [5.925, 10.343, 17.302], [3.512, 0.439, 14.481], [9.596, 4.132, 15.374], [7.308, 2.006, 16.783], [9.756, 3.13, 18.191], [1.194, 8.577, 16.245], [2.4, 9.096, 13.364]]}, "run_times": ["melt and quench of 2 cells with the learned potential PET-MAD, 64 runs (168 atoms): 2,417 to 5,120 s each on 4 vCPUs (AMD EPYC, Intel Xeon).", "r²SCAN relaxation, 127 runs (168 atoms): 125 to 1,059 s each on 16 vCPUs (AMD EPYC, Intel Xeon).", "HSE06 single point, 4 runs (168 atoms): 414 to 1,059 s each on 16 vCPUs (AMD EPYC, Intel Xeon)."]}